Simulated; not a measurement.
{"formula": "Y2Ti3Si4", "space_group": "P2_1/c", "property": "magnetic ordering temperature, exchange couplings and magnons", "method": {"name": "r²SCAN linear response, with a classical Monte Carlo", "program": "The DFT code and UppASD 6.0.2"}, "notes": ["The spins are turned slightly, with all the electrons free to relax, and the energy is mapped on E = −Σ J e·e over pairs of unit vectors, so a positive J favours parallel spins.", "The Curie–Weiss temperature is much rougher than an ordering temperature, and can have the wrong sign where couplings compete.", "A coupling's neighbours are the number of such pairs that an atom of its first site has, on average.", "An element's sites are numbered as they come in the structure."], "caution": "The crystal's structure or ground state is in some doubt; see the notes after the results.", "values": {"curie_temperature_K": 80, "mean_field_temperature_K": 94, "curie_weiss_temperature_K": 94, "model_keeps_the_order": true, "magnon_bandwidth_meV": 50, "spin_wave_stiffness_meV_Å2": 315, "exchange_stiffness_pJ_per_m": 1.1, "mean_spins_with_what_they_induce_μB": {"Ti1": 1.35}, "chief_couplings": [{"pair": "Ti1–Ti1", "distance_Å": 4.92, "neighbours": 4, "J_meV": 2.4}, {"pair": "Ti1–Ti1", "distance_Å": 6.85, "neighbours": 2, "J_meV": 1.05}, {"pair": "Ti1–Ti1", "distance_Å": 7.05, "neighbours": 2, "J_meV": 0.48}, {"pair": "Ti1–Ti1", "distance_Å": 7.05, "neighbours": 2, "J_meV": -0.12}, {"pair": "Ti1–Ti1", "distance_Å": 7.63, "neighbours": 4, "J_meV": 1.0}, {"pair": "Ti1–Ti1", "distance_Å": 8.09, "neighbours": 2, "J_meV": 0.38}, {"pair": "Ti1–Ti1", "distance_Å": 9.97, "neighbours": 2, "J_meV": 1.26}, {"pair": "Ti1–Ti1", "distance_Å": 9.97, "neighbours": 2, "J_meV": 0.68}, {"pair": "Ti1–Ti1", "distance_Å": 11.31, "neighbours": 2, "J_meV": 0.63}]}, "structure": {"cell": {"a": 7.051, "b": 7.051, "c": 6.852, "beta": 108.88}, "sites": [["Y", "4e", 0.3096, 0.1694, 0.4327], ["Ti", "2a", 0, 0, 0], ["Ti", "4e", 0.2429, 0.6763, 0.2506], ["Si", "4e", 0.0022, 0.1238, 0.63], ["Si", "4e", 0.4164, 0.5403, 0.6298]], "relaxed_in": "r²SCAN", "starting_structure": "a calculated one from the Alexandria database"}, "ground_state": {"method": "r²SCAN", "program": "dft", "energy_above_hull_meV_per_atom": 0, "magnetic_order": "ferromagnetic"}, "notes_on_the_results": {"notes": ["In this calculation it is a metal. The moments on Y (0.11 μB) and Ti2 (0.23 μB) count as induced, and not as spins. Induced moments are by Hirshfeld's partitioning.", "All of one atom's couplings add up to: Ti1 +24.3 meV. The model fades them out between 12 and 24 Å, and each sum is of the faded ones, though the chief couplings are given whole.", "In the model this order is stable against every small turn, so no spiral, canting or other order lies lower.", "The magnons are from linear spin-wave theory without anisotropy. Their stiffness is the geometric mean of three principal values that run from 180 to 530 meV Å². The higher magnons would be broadened by the electrons' spin flips.", "The response is on a k-mesh of 288 points, with a smearing of 0.1 eV.", "A metal's distant couplings converge slowly. In our test on 142 metals of up to 16 atoms, by the force theorem, a k-mesh 1.5 times as fine, with the couplings faded out by 36 Å, changed the mean-field temperature by a median 1%. It changed those stiffnesses and magnon speeds that we would give as values by a median 3%, and one in ten by over 14%, and it reversed the order's stability against small turns in 9 of the metals.", "The remaining notes are on the crystal's structure and ground state.", "DFT often gives a metal weak moments that the real one lacks, so this one's may not be real."]}, "run_times": {"this_property": ["r²SCAN single point (18 atoms, 48 k-points, spin-polarised, light settings): 9 s on 16 vCPUs (AMD EPYC).", "r²SCAN single point with exchange couplings (18 atoms, 288 k-points, spin-polarised): 19 min on 16 vCPUs (Intel Xeon).", "UppASD, classical Heisenberg Monte Carlo temperature scan with the model's ground state and spin waves (2 spins and 360 couplings per cell, supercells of some thousands of spins): 4.2 min on 2 vCPUs (AMD EPYC).", "Together these used 5.2 vCPU-hours."]}}